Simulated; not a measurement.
{"formula": "SrCu2F8", "space_group": "C2/m", "property": "Bader charges", "method": {"name": "r²SCAN+rVV10, with Bader's analysis of the density", "program": "our DFT code", "known_error": "In our tests on over 100 crystals, our DFT code's and VASP's mean charges of an element differed by 0.01 e in the median, and by about 0.3 e at most, in perchlorates, where our DFT code's match a calculation with all the electrons."}, "notes": ["A Bader charge is not an oxidation state: in a salt it's usually smaller, and in an alloy it also counts how the atoms share the space.", "Our own script averages the atoms' charges, and gives any maximum of the density on a bond between two like atoms of a non-metal or metalloid to those atoms.", "The remaining notes are on the crystal's structure and ground state.", "In our tests on oxides and fluorides of Cu or Ag that is beyond divalent, the gap in r²SCAN+rVV10 was typically 45 to 65% narrower than HSE06's, which may itself be too wide."], "caution": "The crystal's structure or ground state is in some doubt; see the notes after the results.", "values": {"mean_charges_e": {"Sr": 1.77, "Cu": 1.61, "F": -0.62}, "mean_basin_volumes_Å3": {"Sr": 17.6, "Cu": 8.1, "F": 14.6}}, "structure": {"cell": {"a": 8.623, "b": 7.346, "c": 4.858, "beta": 101.37}, "sites": [["Sr", "2a", 0, 0, 0], ["Cu", "4i", 0.3801, 0, 0.72], ["F", "4i", 0.1725, 0, 0.6654], ["F", "4i", 0.4109, 0, 0.2279], ["F", "8j", 0.12, 0.262, 0.2672]], "relaxed_in": "r²SCAN+rVV10", "starting_structure": "a calculated one from the Alexandria database"}, "ground_state": {"method": "r²SCAN+rVV10", "program": "our DFT code", "energy_above_hull_meV_per_atom": 108, "magnetic_order": "none"}, "notes_on_the_results": {"notes": ["The remaining notes are on the crystal's structure and ground state.", "Another structure of this formula, one from Alexandria in space group C2, lies 41 meV per atom below the crystal."]}, "run_times": {"this_property": ["Our DFT code, r²SCAN+rVV10 single point with Bader charges (11 atoms, 256 k-points): 8 s on 16 vCPUs (AMD EPYC)."]}}